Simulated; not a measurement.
{"formula": "Cs2TaCl4F2", "space_group": "C2/m", "property": "altermagnetism and spin splitting", "method": {"name": "r²SCAN+rVV10", "program": "dft", "known_error": "Its classing of a given order agreed with a second analysis for all 137 antiferromagnets in our tests, so it is as sure as the calculated order and structure."}, "notes": ["In the calculated order, spins are opposed in all of the Ta–Ta pairs at 7.02 Å and in none at 7.04 Å. The real crystal's pattern can be another.", "The values leave out spin–orbit coupling.", "The remaining notes are on the crystal's structure and ground state.", "Without a U, the gap in r²SCAN+rVV10 of a compound with moments on an open d shell can be several times too narrow.", "The magnetic orders were compared without spin–orbit coupling, which is strong on Ta, and can change which is lowest.", "r²SCAN+rVV10 can choose the wrong magnetic order, or give one to a crystal that really has none."], "structure": {"cell": {"a": 9.613, "b": 10.295, "c": 7.079, "beta": 133.27}, "sites": [["Cs", "4g", 0, 0.221, 0], ["Ta", "2c", 0, 0, 0.5], ["Cl", "4h", 0, 0.2379, 0.5], ["Cl", "4i", 0.2752, 0, 0.9692], ["F", "4i", 0.1624, 0, 0.4338]], "relaxed_in": "r²SCAN+rVV10", "starting_structure": "a calculated one, made by putting other elements into a structure from the Materials Project or the Crystallography Open Database and relaxing it with the learned potential PET-OMat"}, "values": {"is_altermagnet": false, "largest_spin_moment_within_a_sphere_μB": 0.34}, "ground_state": {"method": "r²SCAN+rVV10", "program": "dft", "energy_above_hull_meV_per_atom": 18, "magnetic_order": "antiferromagnetic"}, "notes_on_the_results": {"notes": ["It isn't an altermagnet, since a translation takes one spin's atoms to the other's, which makes the two spins' bands the same at every k-point. None of the orders that were searched is one."]}}